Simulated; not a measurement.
{"formula": "Hg2BeTe3", "space_group": "Cmc2_1", "property": "point defect", "of": {"defect": "Li on Be's site"}, "method": {"name": "HSE06 supercell at one k-point, with the atoms held where r²SCAN+rVV10 left them after a search in PBEsol, and corrected for its size", "program": "VASP 6.6.1, with our DFT code for the band gap and the permittivities, and pydefect 0.10.1 for the correction", "known_error": "Only two deep acceptors' levels were checked, which were 0.06 and 0.13 eV deeper than measured."}, "notes": ["Charges from +1 to −1 were calculated, in a supercell of 48 atoms whose images lie 10.5 Å apart. There, at one mean-value k-point, away from Γ, VASP relaxed eight defect structures with PBEsol, and then, with r²SCAN+rVV10, the best at each charge that the defect held. A relaxation stops, often at its first step in the second functional, once it is predicted to gain under 4 meV more in the first or 8 meV in the second, and that gain is counted. One that runs out of steps may have up to 50 meV left. The size correction (after Kumagai and Oba) uses a static permittivity of 15.8 to 15.9 by axis.", "Only the nearest neighbours are listed, so longer bonds may be left out.", "A shallow level's depth isn't the hybrid's own, since the model takes its mass and permittivity from the study in r²SCAN.", "The remaining notes are on the crystal's structure and ground state.", "Without spin–orbit coupling, a narrow gap in r²SCAN+rVV10 of a compound of Sb, Te, Hg or Tl can be too wide as well as too narrow.", "With spin–orbit coupling a gap in r²SCAN+rVV10 is usually too narrow, so it needn't be nearer the real one than the gap without."], "caution": "Some of these results are doubtful; see the notes after them.", "values": {"host_band_gap_eV": 1.22, "stable_charges": [0, -1], "transition_levels": [{"charges": "0/-1", "above_valence_band_eV": 0.02, "below_conduction_band_eV": 1.2, "kind": "shallow acceptor"}]}, "structure": {"cell": {"a": 13.102, "b": 7.596, "c": 7.195}, "sites": [["Hg", "8b", 0.1584, 0.1696, 0], ["Be", "4a", 0, 0.3459, 0.494], ["Te", "4a", 0, 0.3686, 0.8377], ["Te", "8b", 0.1506, 0.1866, 0.391]], "relaxed_in": "r²SCAN+rVV10", "starting_structure": "a calculated one from the Open Quantum Materials Database"}, "ground_state": {"method": "r²SCAN+rVV10", "program": "our DFT code", "energy_above_hull_meV_per_atom": 13, "magnetic_order": "none"}, "notes_on_the_results": {"notes": ["VASP then ran HSE06 on two of the defect's structures and on the perfect cell, with the atoms held. Those are the states that were stable in r²SCAN or might become so, and the hybrid hasn't tested any other charge. The valence-band top is the perfect cell's highest level, moved by r²SCAN's step from its k-point to the true top, and the gap of 1.2 eV is HSE06's by our DFT code. These values leave out spin–orbit coupling, which narrows the ground state's gap by 0.25 eV.", "As the Fermi level rises through the gap, the defect's charge goes from 0 to −1. (0/−1) is shallow: no deeper state of its hole was found, and a hydrogen-like model with a calculated band mass of 0.37 free-electron masses binds it by roughly 0.02 eV. No positive state was found to be stable in the gap.", "Counting from the valence-band top, the study from r²SCAN+rVV10's energies, in the same gap, has (0/−1) shallow, about 0.02 eV from the valence-band top by a hydrogen-like model.", "At a charge of −1, it has 4 Te at 2.60 Å, where Be had 4 Te at 2.43 to 2.48 Å.", "In HSE06 some of the charge is in a band at a charge of 0, so that state is left out.", "These further numbers aren't settled. A state at a charge of 0 isn't counted, since some of the charge is in a band. If it is counted, then by HSE06's own states, at 0 and −1, (0/−1) lies 0.00 eV inside the valence band. The energy of so spread a hole depends on the cell. At its one k-point, the perfect crystal's highest filled level lies 0.29 eV below the valence-band top, and the hole gains up to 0.09 eV by exchange with itself."]}, "run_times": {"this_property": ["Our DFT code, r²SCAN single point, 2 runs (12 atoms): 13 s (36 k-points) and 36 s (120 k-points) on 4 vCPUs (AMD EPYC).", "Our DFT code, r²SCAN single point with band energies (12 atoms, 72 k-points, bands at 76 k-points): 22 s on 16 vCPUs (Intel Xeon).", "Our DFT code, r²SCAN single point with band energies, 2 runs (12 atoms, bands at 4 k-points): 16 s (64 k-points) and 22 s (72 k-points) on 4 vCPUs.", "Our DFT code, HSE06 single point with band energies (12 atoms, 48 k-points, bands at 1 k-point): 4.3 min on 16 vCPUs (AMD EPYC).", "Our DFT code, r²SCAN DFPT Γ-point phonons, permittivity and Born charges with their ground state (12 atoms, 72 k-points, further k-points of its own for the field's response): 1.9 min on 16 vCPUs (AMD EPYC).", "pydefect, finite-size charge corrections, 8 runs: 2 to 3 s each on 4 vCPUs, summing to 22 s.", "Its runs, timed or not, include those on the perfect crystal, and the semilocal search for the defect's structures."]}}